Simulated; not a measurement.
{"formula": "Sr3P2", "space_group": "I-42d", "property": "refractive index and optical absorption", "method": {"name": "r²SCAN+rVV10 by independent particles, moved to HSE06's gap, without excitons, local fields, phonons or spin–orbit coupling", "program": "dft", "known_error": "In our tests on 54 crystals with direct gaps over 1.2 eV, it missed the refractive index measured below the gap by 3% on average, while Abbe numbers were about a quarter too high, and absorption near the edge was often only half the measured."}, "caution": "Some of these results are doubtful; see the notes after them.", "structure": {"cell": {"a": 9.299, "c": 27.779}, "sites": [["Sr", "16e", 0.0616, 0.1889, 0.065], ["Sr", "16e", 0.0688, 0.1913, 0.3902], ["Sr", "16e", 0.0818, 0.1624, 0.7313], ["P", "8c", 0, 0, 0.1633], ["P", "8d", 0.379, 0.25, 0.125], ["P", "16e", 0.1469, 0.2393, 0.2875]], "relaxed_in": "r²SCAN+rVV10", "starting_structure": "a calculated one from the Materials Project"}, "values": {"refractive_index_at_long_wavelengths": 2.84, "electronic_permittivity": 8.09, "refractive_index_at_589_nm": 2.93, "refractive_index_at_589_nm_by_polarisation": {"across c": 2.97, "along c": 2.87}, "birefringence_at_long_wavelengths": 0.087, "birefringence_at_589_nm": 0.101, "abbe_number": null, "onset_of_direct_absorption_at_1_per_μm_eV": 0.69, "onset_above_band_gap_eV": 0.07, "onset_of_direct_absorption_at_10_per_μm_eV": 2.53, "direct_absorption_at_589_nm_per_μm": 5.0, "efficiency_of_an_ideal_solar_cell_0.5_μm_thick_by_direct_absorption_percent": 18.4}, "ground_state": {"method": "r²SCAN+rVV10", "program": "dft", "energy_above_hull_meV_per_atom": 0, "magnetic_order": "none"}, "notes_on_the_results": {"notes": ["Every transition is moved up by 0.31 eV, which makes the least direct gap 0.62 eV, as in HSE06. That is also its band gap. The calculated cell is nearly 3 copies of a smaller one, whose bands it folds together, so the least direct gap here may be an indirect gap of that smaller cell.", "The transition across r²SCAN+rVV10's least direct gap, at Γ in this cell's folded zone, is weak: its Kane energy 2|p|²/m is 0.53 eV, as a mean over polarisations (0.79 across c and 0.00 along c). That is summed over the 2 transitions within about 0.03 eV of the lowest. The first transition at that point whose mean Kane energy is 1 eV or more lies 1.82 eV higher.", "Some polarisation reaches 1 per μm at 0.65 eV, and at 0.80 eV all of them do, a spread of 0.15 eV. By axis, it is first reached at 0.65 eV across c and 0.80 eV along c.", "Up to 8 eV, the mean ε₂, smoothed by 0.1 eV, has peaks of 2.1 at 1.5 eV, 11 at 3.2 eV and 7.2 at 5.3 eV.", "Light of 589 nm lies above the direct gap, so the index there is the real part of a complex one, which we haven't tested and which can change fast with the wavelength. The mean index rises by 0.5947 from 656 to 486 nm, for an Abbe number of 3.3, which doesn't count, since the crystal absorbs at or near those wavelengths.", "Sunlight (AM1.5G) offers 61.7 mA/cm² above the band gap of 0.62 eV, of which a film 500 nm thick on a mirror, with no reflection at its front, absorbs 58.1. With only the radiative loss of a perfect absorber with that gap, a film's efficiency would be 18.4%. That is as uncertain as the absorption near the edge.", "The shift exceeds the gap that it corrects, so the strength of the absorption near the edge is uncertain.", "The onsets share the error of HSE06's gap. In our tests on 27 semiconductors to which it gave under 1 eV, HSE06 missed the measured gap by 0.2 eV on average.", "The remaining notes are on the crystal's structure and ground state.", "An estimate puts this formula's other structure higher. It rests on a stored DFT result in the DFT code's r²SCAN, shifted by a fit to the scale of the DFT code's r²SCAN+rVV10. Only the shift depends on a structure that a learned potential relaxed.", "In r²SCAN+rVV10, a gap as narrow as this crystal's is often half the real one, or less."]}, "run_times": {"this_property": ["HSE06 single point with band energies (40 atoms, 9 k-points, bands at 4 k-points): 60 s on 32 vCPUs (AMD EPYC).", "r²SCAN+rVV10 single point with independent-particle optics (40 atoms, 32 k-points, 489 bands, k·p interpolation between the k-points): 2.0 min on 16 vCPUs (AMD EPYC).", "r²SCAN+rVV10 single point with independent-particle optics (40 atoms, 32 k-points, 1 k-point for the optics, 171 empty bands): 96 s on 16 vCPUs (AMD EPYC).", "Together these used 90 vCPU-minutes."]}}